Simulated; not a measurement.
{"formula": "Ti2IrPt", "space_group": "P4/mmm", "property": "Bader charges", "method": {"name": "r²SCAN, with Bader's analysis of the density", "program": "our DFT code", "known_error": "In our tests on over 100 crystals, our DFT code's and VASP's mean charges of an element differed by 0.01 e in the median, and by about 0.3 e at most, in perchlorates, where our DFT code's match a calculation with all the electrons."}, "notes": ["A Bader charge is not an oxidation state: in a salt it's usually smaller, and in an alloy it also counts how the atoms share the space.", "Our own script averages the atoms' charges, and gives any maximum of the density on a bond between two like atoms of a non-metal or metalloid to those atoms.", "Electrons between the atoms, as in an electride, count as an atom's unless the density has a maximum there.", "The values leave out spin–orbit coupling.", "The remaining notes are on the crystal's structure and ground state.", "r²SCAN can give a metal moments that are too large, or that the real one lacks, and can choose the wrong order."], "values": {"mean_charges_e": {"Ti": 1.47, "Ir": -1.43, "Pt": -1.52}, "mean_basin_volumes_Å3": {"Ti": 9.4, "Ir": 20.9, "Pt": 20.8}}, "structure": {"cell": {"a": 4.049, "c": 3.688}, "sites": [["Ti", "2e", 0, 0.5, 0.5], ["Ir", "1a", 0, 0, 0], ["Pt", "1c", 0.5, 0.5, 0]], "relaxed_in": "r²SCAN", "starting_structure": "a calculated one from the Alexandria database"}, "ground_state": {"method": "r²SCAN", "program": "our DFT code", "energy_above_hull_meV_per_atom": 34, "magnetic_order": "antiferromagnetic"}, "run_times": {"this_property": ["Our DFT code, r²SCAN single point with Bader charges (8 atoms, 1,728 k-points, spin-polarised): 15 s on 16 vCPUs (AMD EPYC)."]}}